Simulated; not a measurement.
{"formula": "SrB2O4", "space_group": "Pbcn", "property": "point defect", "of": {"defect": "N on O's site", "site": ["O", "8d", 0.2112, 0.3503, 0.1471]}, "method": {"name": "r²SCAN supercell at one k-point, searched from several starting structures in PBEsol, corrected for its size, and set against HSE06's band edges", "program": "VASP 6.6.1, with our DFT code for the band edges and the permittivity, and pydefect 0.10.1 for the correction", "known_error": "Twenty-four acceptors' levels were 0.26 eV from measured ones on average, and mostly too deep; formation energies were 0.5 eV off for Schottky and Frenkel pairs, nearly all in halides, and a like calculation of neutral oxygen vacancies was 0.8 eV off."}, "notes": ["The remaining notes are on the crystal's structure and ground state.", "A real form can lie above another if it is made at high pressure or temperature. DFT can also misrank two forms, as r²SCAN puts rutile above anatase, and hcp Co above bcc.", "The gap in r²SCAN is typically 20 to 30% too narrow, by our tests."], "caution": "Some of these results are doubtful; see the notes after them.", "structure": {"cell": {"a": 12.033, "b": 4.343, "c": 6.583}, "sites": [["Sr", "4c", 0, 0.2382, 0.25], ["B", "8d", 0.1943, 0.3305, 0.6262], ["O", "8d", 0.091, 0.2364, 0.5944], ["O", "8d", 0.2112, 0.3503, 0.1471]], "relaxed_in": "r²SCAN", "starting_structure": "a measured one from the Crystallography Open Database"}, "values": {"host_band_gap_eV": 6.83, "stable_charges": [1, 0, -1], "transition_levels": [{"charges": "+1/0", "above_valence_band_eV": 0.74, "below_conduction_band_eV": 6.09}, {"charges": "0/-1", "above_valence_band_eV": 3.0, "below_conduction_band_eV": 3.83}], "formation_energy_with_fermi_level_at_valence_band_top_eV": {"+1": 1.65, "0": 2.38, "-1": 5.38}, "formation_energy_with_fermi_level_in_mid_gap_eV": 1.97, "growth_for_these_energies": {"favours_the_defect": "most", "chemical_potentials_from_elements_at_0_K_eV": {"N": -1.03, "O": -3.37}, "in_equilibrium_with": ["N₂ gas at 1000 K and 1 bar", "solid BN from the Materials Project", "solid Sr₃(BO₃)₂ from the Materials Project"]}, "unpaired_electrons": {"+1": 0, "0": 1, "-1": 0}, "capture_of_a_carrier": {"charge_before": 0, "captures": "electron", "zero_phonon_line_eV": 3.83, "relaxation_energy_eV": 1.48, "mean_phonon_energy_meV": 104, "huang_rhys_factor": 14.2, "classical_barrier_to_nonradiative_capture_eV": 0.94, "emission_peak_if_radiative_eV": 2.35, "emission_width_at_300_K_eV": 0.94}}, "ground_state": {"method": "r²SCAN", "program": "our DFT code", "energy_above_hull_meV_per_atom": 7, "magnetic_order": "none"}, "notes_on_the_results": {"notes": ["Charges from +1 to −1 were calculated, in a supercell of 112 atoms whose images lie 10.9 Å apart. There, at one mean-value k-point, away from Γ, VASP relaxed ten defect structures with PBEsol, and then, with r²SCAN, the best at each charge that the defect held. A relaxation stops, often at its first step in the second functional, once it is predicted to gain under 4 meV more in the first or 8 meV in the second, and that gain is counted. One that runs out of steps may have up to 50 meV left. The size correction (after Kumagai and Oba) uses a static permittivity of 5.4 to 7.4 by axis. Of two sites it is on the one that is lowest at a charge of −1, by 1.07 eV in PBEsol. Its other charges were started only there, and on another site its levels may differ.", "Aligned by the mean electrostatic potential, HSE06's valence-band top lies 0.86 eV below r²SCAN's, and its conduction-band bottom 0.35 eV above r²SCAN's, whose gap is 5.62 eV with the supercell's settings. Unless it is said below, a deep level stays put while those edges move, so its depth changes by that edge's shift.", "At a charge of −1, it has 2 B at 1.40 Å, where O had 2 B at 1.40 Å. At a charge of 0, with one unpaired electron and 72% of the atoms' spin on one N, it has 2 B at 1.44 Å, where O had 2 B at 1.40 Å, and lies 0.3 Å off the site. At a charge of +1, it has 2 B at 1.39 to 1.47 Å, where O had 2 B at 1.40 Å, and lies 0.9 Å off the site.", "At a charge of 0 the defect can capture an electron from the conduction-band bottom, which frees 3.83 eV. The atoms then move, by 2.9 amu^½ Å in mass-weighted distance, and give 1.48 eV to phonons, so the emission peaks at 2.35 eV. Of that relaxation, 0.40 eV is the correction for the cell's size, mostly for the ions' polarisation beyond it. The motion and its forces are only those within the cell. By the forces that set off that motion, the phonons' mean energy is 104 meV, and so the Huang–Rhys factor is 14. That makes the band 0.92 eV wide at half its height in the cold, and 0.94 eV at 300 K. The two states' parabolas cross 0.94 eV up, which is the classical barrier to capture without light. Any error in HSE06's gap passes into these energies. Stiff modes rule the phonons' mean energy, so the Huang–Rhys factor is a lower bound. The electron is taken from its band's edge, though by this method it first traps itself in this crystal, by 0.53 eV, which would lower the zero-phonon line by as much. In our tests in GaN, this method's emission peaks were 0.15 to 0.9 eV too low.", "N₂ and O₂ are taken as no richer than at 1000 K and 1 bar, and all else is at 0 K. With the Fermi level less than 1.45 eV below the conduction-band bottom its energy is below zero, so it would form until it had pushed the Fermi level back.", "The level (+1/0) lies inside r²SCAN's own valence band, and would leave the gap if it moved with that edge to HSE06's. By this method, the last hole at a charge of +1 is bound hardly more deeply, if at all, than one that traps itself in the perfect crystal, which gains 1.02 eV with its self-interaction avoided. So it may belong or pass to the host, and that charge may not be stable. Only the nearest neighbours are listed, so longer bonds may be left out. HSE06 often makes so wide a gap too narrow, by a few tenths of an eV or, in the widest, by over 2 eV, so levels may lie further from one edge or both than is given, and one just inside the true gap may be missed. The edges' error also passes into the formation energies of charged states, and of those with a shallow or localised carrier.", "The remaining notes are on the crystal's structure and ground state.", "The crystal lies 7 meV per atom above another structure of this formula, one built by analogy with a form of SrB₂S₄, in space group P2_1/c."]}, "run_times": {"this_property": ["Our DFT code, r²SCAN single point (28 atoms, 24 k-points): 12 s on 4 vCPUs (Intel Xeon 6975P-C).", "Our DFT code, HSE06 single point with band energies (28 atoms, 30 k-points, bands at 1 k-point): 88 s on 16 vCPUs (AMD EPYC).", "Our DFT code, r²SCAN single point with band energies (28 atoms, 64 k-points, bands at 4 k-points): 18 s on 4 vCPUs (AMD EPYC).", "Our DFT code, r²SCAN DFPT Γ-point phonons, permittivity and Born charges with their ground state (28 atoms, 24 k-points, further k-points of its own for the field's response): 5 s on one H100 GPU.", "pydefect, finite-size charge corrections, 11 runs: 2 to 3 s each on 4 vCPUs (AMD EPYC), summing to 26 s.", "Its runs, timed or not, include those on the perfect crystal, and any on an element, but not those behind its hull of competing phases."]}}